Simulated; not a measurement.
{"formula": "Na4SiO4", "space_group": "P-1", "property": "Seebeck coefficient against doping and temperature", "of": {"carriers": "electrons"}, "method": {"name": "Boltzmann equation at a constant relaxation time, on HSE06's bands with spin–orbit coupling, as our own script fitted them to its levels and r²SCAN's", "program": "The DFT code and BoltzTraP2 26.3.1", "known_error": "In our only tests with gaps over 1 eV in r²SCAN, on three oxides and TiCoSb, whose gaps reach 2.2 eV, it fell short of all 14 measured coefficients, typically by a third."}, "notes": ["BoltzTraP2 interpolated the bands from 223 k-points that symmetry leaves distinct, and misses further points near the edges by about 2 meV.", "Each mass is that of one parabolic band with as many electrons and the same conductivity or Seebeck coefficient.", "The values without an axis are for grains of all orientations side by side. In so low a symmetry the axes are the conductivity's principal ones, which are found anew at each doping and temperature.", "While one sign of carrier conducts, the coefficient depends on how the relaxation time changes with energy, and not on its length. The second set of values has scattering in proportion to the density of states, which in doped crystals missed measurements by more, nearly always falling short, and sometimes had the wrong sign.", "The highest power factor is sought among the dopings of 10¹⁷ to 10²¹ per cm³ that give the coefficient the carriers' own sign, and leave the Fermi level within 0.5 eV of the gap.", "Doping only moves the Fermi level in the static crystal's bands, which is crude at 10²¹ per cm³. Phonon drag and polarons are left out, and whether the crystal can be so doped or so heated isn't calculated.", "The remaining notes are on the crystal's structure and ground state.", "The gap in r²SCAN is typically 20 to 30% too narrow, by our tests."], "caution": "Some of these results are doubtful; see the notes after them.", "values": {"net_doping_per_cm3": [1e+18, 1e+19, 1e+20, 1e+21], "seebeck_coefficient_microvolt_per_K": {"300 K": [-398, -208, -65, null], "600 K": [-488, -292, -120, null], "900 K": [-541, -344, -161, null]}, "seebeck_coefficient_with_scattering_by_density_of_states_microvolt_per_K": {"300 K": [-349, -166, -42, null], "600 K": [-440, -246, -84, null], "900 K": [-492, -296, -119, null]}, "seebeck_coefficient_by_axis_microvolt_per_K": {"best conducting": {"300 K": [-398, -208, -65, null], "600 K": [-488, -293, -120, null], "900 K": [-541, -345, -162, null]}, "second": {"300 K": [-398, -208, -65, null], "600 K": [-488, -293, -120, null], "900 K": [-541, -345, -162, null]}, "third": {"300 K": [-398, -208, -65, null], "600 K": [-488, -292, -119, null], "900 K": [-541, -344, -161, null]}}, "conductivity_over_relaxation_time_1e18_per_ohm_m_s": {"300 K": [0.058, 0.58, 5.6, null], "600 K": [0.057, 0.57, 5.5, null], "900 K": [0.056, 0.56, 5.4, null]}, "conductivity_over_relaxation_time_by_axis_1e18_per_ohm_m_s": {"best conducting": {"300 K": [0.06, 0.6, 5.8, null], "600 K": [0.059, 0.58, 5.7, null], "900 K": [0.057, 0.57, 5.6, null]}, "second": {"300 K": [0.058, 0.58, 5.6, null], "600 K": [0.057, 0.57, 5.5, null], "900 K": [0.055, 0.55, 5.4, null]}, "third": {"300 K": [0.057, 0.57, 5.5, null], "600 K": [0.056, 0.56, 5.4, null], "900 K": [0.054, 0.54, 5.3, null]}}, "fermi_level_above_the_conduction_band_bottom_eV": {"300 K": [-0.05, 0.02, 0.16, null], "600 K": [-0.16, -0.04, 0.14, null], "900 K": [-0.29, -0.11, 0.12, null]}, "conductivity_mass_in_electron_masses": {"300 K": [0.48, 0.48, 0.5, null], "600 K": [0.49, 0.5, 0.51, null], "900 K": [0.51, 0.51, 0.52, null]}, "seebeck_mass_in_electron_masses": {"300 K": [0.48, 0.48, 0.48, null], "600 K": [0.48, 0.48, 0.48, null], "900 K": [0.48, 0.48, 0.49, null]}, "highest_power_factor_over_relaxation_time_1e10_W_per_m_K2_s": {"300 K": 2.9, "600 K": 8.0, "900 K": 14}, "doping_at_that_power_factor_per_cm3": {"300 K": 3e+19, "600 K": 8e+19, "900 K": 1e+20}, "seebeck_coefficient_at_that_power_factor_microvolt_per_K": {"300 K": -130, "600 K": -132, "900 K": -135}, "gap_of_these_bands_eV": 5.03}, "structure": {"cell": {"a": 5.554, "b": 5.561, "c": 8.387, "alpha": 71.81, "beta": 80.85, "gamma": 67.52}, "sites": [["Na", "2i", 0.2315, 0.4825, 0.0622], ["Na", "2i", 0.2362, 0.597, 0.67], ["Na", "2i", 0.2566, 0.2357, 0.4814], ["Na", "2i", 0.2665, 0.0457, 0.8901], ["Si", "2i", 0.2242, 0.843, 0.252], ["O", "2i", 0.0419, 0.15, 0.1479], ["O", "2i", 0.0414, 0.6534, 0.3061], ["O", "2i", 0.3537, 0.8466, 0.4129], ["O", "2i", 0.4638, 0.7089, 0.1255]], "relaxed_in": "r²SCAN", "starting_structure": "a calculated one from the Materials Project"}, "ground_state": {"method": "r²SCAN", "program": "dft", "energy_above_hull_meV_per_atom": 0, "magnetic_order": "none"}, "notes_on_the_results": {"notes": ["The bands are r²SCAN's, corrected by a fit to HSE06's own levels at 40 k-points. Near the edges the fit misses a point that is left out of it by about 2 meV, on average.", "The bands have a gap of 5.03 eV, against a gap of 3.98 eV in r²SCAN with spin–orbit coupling.", "Within 0.3 eV of their bottom, the conduction bands have minima at Γ (one valley).", "A null Seebeck coefficient at one doping is where the Fermi level would lie over 0.5 eV beyond the gap, which wasn't calculated."]}, "run_times": {"this_property": ["r²SCAN+SOC single point with band energies, 5 runs (18 atoms, 48 k-points): from 13 s (bands at 9 k-points) to 36 s (bands at 102 k-points) on 16 vCPUs, summing to 2.0 min.", "Gaussian-process model of a hybrid's correction to the bands, 3 runs: 1 to 2 s each on 4 vCPUs (Intel Xeon), summing to 5 s.", "HSE06+SOC single point with band energies, 2 runs (18 atoms, 18 k-points, light settings): 72 s (bands at 12 k-points) and 95 s (bands at 18 k-points) on 16 vCPUs (AMD EPYC).", "BoltzTraP2, band interpolation and Boltzmann transport (18 atoms, 13 bands, 223 irreducible k-points): 7 s on 4 vCPUs (Intel Xeon).", "BoltzTraP2, band interpolation and search for valleys (18 atoms, 13 bands, 223 irreducible k-points): 4 s on 4 vCPUs (Intel Xeon).", "Together these used 78 vCPU-minutes."]}}